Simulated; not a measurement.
{"formula": "HfPd2Ga2", "space_group": "Pmmn", "property": "plasma frequency and Fermi velocity", "method": {"name": "r²SCAN", "program": "The DFT code and BoltzTraP2 26.3.1", "known_error": "In our tests on 28 metals, its plasma frequencies missed the measured ones by 13% in the median and were mostly too high, most of all in the magnets Fe and FeSn, at 1.7 and 2.6 times the measured."}, "notes": ["BoltzTraP2 interpolated the bands from 1480 irreducible k-points. The sums over the Fermi surface are at 300 K, without spin–orbit coupling. The plasma frequency is Drude's, unscreened. All electrons are taken to have one mean free path λ, which isn't calculated. Correlations that make electrons heavier are left out."], "values": {"plasma_frequency_eV": 3.86, "rms_fermi_velocity_1e5_m_per_s": 4.72, "resistivity_times_mean_free_path_1e-16_ohm_m2": 16.4, "lowest_plasma_frequency_eV": 2.38, "highest_plasma_frequency_eV": 4.96, "resistivity_times_mean_free_path_along_best_axis_1e-16_ohm_m2": 10.2, "resistivity_times_mean_free_path_along_worst_axis_1e-16_ohm_m2": 39.4}, "structure": {"origin_choice": 2, "cell": {"a": 3.109, "b": 4.43, "c": 11.797}, "sites": [["Hf", "2a", 0.25, 0.25, 0.2455], ["Pd", "2a", 0.25, 0.25, 0.646], ["Pd", "2b", 0.25, 0.75, 0.9622], ["Ga", "2a", 0.25, 0.25, 0.8593], ["Ga", "2b", 0.25, 0.75, 0.5338]], "relaxed_in": "r²SCAN", "starting_structure": "a calculated one from the Alexandria database"}, "ground_state": {"method": "r²SCAN", "program": "dft", "energy_above_hull_meV_per_atom": 103, "magnetic_order": "none"}, "notes_on_the_results": {"notes": ["The plasma frequency is 4.96 eV along a, 3.81 along b and 2.38 along c, with a root mean square of 3.86. On their own k-mesh, these sums have 0.42 states per eV and atom at the Fermi level.", "The resistivity times λ is 10.2 × 10⁻¹⁶ Ω m² along a, 16.8 along b and 39.4 along c, with a harmonic mean of 16.4."]}, "run_times": {"this_property": ["r²SCAN single point with band energies, 8 runs (10 atoms, 300 k-points): from 20 s (bands at 576 k-points) to 36 s (bands at 740 k-points) on 16 vCPUs (Intel Xeon), summing to 3.5 min.", "BoltzTraP2, band interpolation and Boltzmann transport, 4 runs (10 atoms, 8 bands): from 7 s (90 irreducible k-points) to 20 s (1,480 irreducible k-points) on 4 vCPUs (AMD EPYC), summing to 43 s.", "Together these used 59 vCPU-minutes."]}}